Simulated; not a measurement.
{"title": "Ca dissolved in hexagonal NbN", "series": ["Ca in conducting nitrides, on a metal's site", "Guests in hexagonal NbN, on the Nb site"], "method": "Plane-wave PAW DFT in our DFT code, in a neutral periodic cell of the ideal crystal, of fixed size, at 0 K, with no zero-point energy or spin–orbit coupling. The learned potential PET-OMat-S 1.0 proposed starting structures, and gives none of the values. r²SCAN relaxed them with quicker settings: a 2×2×2 k-mesh, a smearing of 0.2 eV, coarser grids, larger cores for a host's late metals, and plane waves that fade out around 390 eV. r²SCAN's energies are single points at those structures, on a 6×6×6 mesh (interpolated from a coarser one) with that cutoff at 510 eV and a search for lower electronic and magnetic states, and are extrapolated from a smearing of 0.1 eV to none. PBEsol, RPBE and optB86b-vdW gave single points on the coarse mesh, with spin only where r²SCAN has moments and with those structures stretched to each one's own lattice, and take r²SCAN's correction for the mesh.", "definitions": "A solution energy is that of putting one guest atom in the crystal, and is positive where that costs energy. The guest comes from face-centred cubic Ca. A removed host atom goes to a reservoir at either of two limits. Each is where the host meets that pure element (body-centred cubic Nb; N₂ gas) or, if that comes first, where the other element's vacancies cost nothing. Each method has its own limits, which are named as in r²SCAN. These are outer bounds, which ignore antisites, the host's other compounds and any that the guest would form. A relaxation volume is by how much the defect would swell the crystal at a fixed shape (which the bulk modulus also assumes), from the cell's pressure. The strain energy is roughly what that swelling would take off the solution energy, and hasn't been taken off. A route's highest saddle includes the making of any vacancy, and so is its activation energy in equilibrium, along its easiest direction. Routes and sites that aren't listed aren't compared, and may be lower.", "known_errors": "These solution energies haven't been checked against measurements. In compounds, activation energies were on average 51% off the measured ones, and 9 of 10 were too high. That misses our mark for the values. In tests, a final mesh 1.6 times as dense moved 9 solution energies by 0.03 eV on average (0.9% of their size, and 0.06 eV at most). Cells of twice the size moved 15 solution energies by 0.05 eV on average (1.4% of their size, and 0.19 eV at most). VASP in our DFT code's place moved 9 solution energies by 0.01 eV on average (0.3% of their size, and 0.03 eV at most).", "doubts": ["Some of these results are doubtful; see the notes after them."], "host": {"name": "hexagonal NbN", "structure": "WC type", "space_group": "P-6m2 (187)", "r²SCAN lattice constants, Å": [2.953, 2.953, 2.876], "r²SCAN bulk modulus, GPa": 332, "supercell": "128 sites, at least 11.5 Å from their images", "formation energy, eV per atom": {"r²SCAN": -1.33, "PBEsol": -1.33, "RPBE": -0.95, "optB86b-vdW": -1.34}, "r²SCAN mean Bader charges, e": {"Nb": 1.59, "N": -1.59}, "r²SCAN chemical potentials, in eV from the pure elements'": {"Nb-rich": {"Nb": 0.0, "N": -2.66}, "N-rich": {"Nb": -2.66, "N": 0.0}}}, "sites": {"on the Nb site": {"solution energy, eV": {"against pure Nb": {"r²SCAN": 2.57, "PBEsol": 2.49, "RPBE": 2.59, "optB86b-vdW": 2.35}, "Nb-rich": {"r²SCAN": 2.57, "PBEsol": 2.49, "RPBE": 2.59, "optB86b-vdW": 2.35}, "N-rich": {"r²SCAN": -0.09, "PBEsol": -0.18, "RPBE": 0.68, "optB86b-vdW": -0.32}}, "agreement": "r²SCAN, PBEsol, RPBE and optB86b-vdW put its value against pure Nb from 2.35 to 2.59 eV, a spread of 9% of r²SCAN's value.", "in r²SCAN": {"guest's nearest atoms' distances, Å": {"N": [2.33, 2.33, 2.33, 2.33, 2.33, 2.34], "Nb": [2.87, 2.87, 2.98, 2.98, 2.98, 2.98, 2.98, 2.98]}, "guest's Bader charge, e": 1.25, "guest's Bader volume, Å³": 9.8, "guest's moment, μB": 0.07, "relaxation volume, Å³": 4.0, "those distances in the perfect crystal, Å": {"N": [2.23, 2.23, 2.23, 2.23, 2.23, 2.23], "Nb": [2.88, 2.88]}, "guest's distance from the site, Å": 0.0, "largest move of a host atom, Å": 0.11, "strain energy of the fixed cell, eV": 0.01, "atoms around the guest (x y z from it, Å)": "N -1.54 -0.89 -1.51; N -1.54 -0.89 1.51; N 0.00 1.78 -1.51; N 0.00 1.78 1.52; N 1.54 -0.89 -1.52; N 1.54 -0.89 1.52; Nb 0.00 0.00 2.87; Nb 0.00 0.00 -2.87; Nb -2.98 -0.01 0.00; Nb -1.50 -2.57 0.00; Nb -1.48 2.59 0.00; Nb 1.48 2.59 0.00; Nb 1.50 -2.57 0.00; Nb 2.98 -0.01 0.00"}}}, "compared": {"Nb-rich": {"each route's highest saddle over the guest on its lowest site, eV": {"by Nb vacancies": {"r²SCAN": 6.04, "PBEsol": 6.12, "RPBE": 5.25, "optB86b-vdW": 6.07}}}, "N-rich": {"each route's highest saddle over the guest on its lowest site, eV": {"by Nb vacancies": {"r²SCAN": 3.38, "PBEsol": 3.46, "RPBE": 3.34, "optB86b-vdW": 3.4}}}}, "notes_on_the_results": {"doubts": ["The final run for the guest on the Nb site fell 0.13 eV into another electronic or magnetic state, and the atoms weren't relaxed again.", "The route by Nb vacancies has doubts, which its own record lists."]}, "run_times": ["r²SCAN relaxation of the perfect supercell, in our DFT code (128 atoms): 78 s on 16 vCPUs (AMD EPYC).", "r²SCAN single points at the full cutoff, on the fine mesh with a search for lower electronic states, and on the coarse mesh, in our DFT code (128 atoms): 542 s on 16 vCPUs (AMD EPYC).", "single points in PBEsol, RPBE, optB86b-vdW, in our DFT code (128 atoms): 111 s on 8 vCPUs (AMD EPYC).", "relaxations of a reference crystal or molecule in each functional, in our DFT code, 8 runs (1 to 4 atoms): 7 to 19 s each on 8 vCPUs (AMD EPYC).", "a search for single sites' forms with the learned potential PET-OMat-S 1.0, which only proposes structures (128 atoms): 61 s on 4 vCPUs (AMD EPYC).", "r²SCAN relaxations of one site, in our DFT code (128 atoms): 83 s on 8 vCPUs (AMD EPYC 9755).", "r²SCAN single points at the full cutoff, on the fine mesh with a search for lower electronic states, and on the coarse mesh, in our DFT code (128 atoms): 81 s on one H100.", "single points in PBEsol, RPBE, optB86b-vdW, in our DFT code (128 atoms): 39 s on one H100."]}